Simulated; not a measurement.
{"formula": "Mg8RuIn2", "space_group": "Immm", "property": "optical response and colour of a metal", "method": {"name": "r²SCAN", "program": "dft", "known_error": "In our tests on 21 metals, its reflectance near 633 nm missed the measured one by 4 percentage points in the median, but by 19 to 28 in copper, TiN and AuAl₂, and in an earlier test by 38 in VN."}, "notes": ["The spectrum is that of independent particles, without local fields or spin–orbit coupling. The free electrons' damping isn't calculated, but taken as 0.1 eV. The transitions between bands are smeared by 0.1 eV, and their lifetimes, which would smooth peaks and dips, are left out.", "A reflectance is a flat surface's at normal incidence, and the colour is that of its mirror reflection in daylight. They and ε are means over polarisations. The film is free-standing and has that mean ε, and the sunlight is AM1.5G. The sphere is far smaller than the wavelength, and a value for a range is a mean over photon energy.", "The lowest plasmon is taken as the first energy at which ε₁ rises through zero with an ε₂ under 2, or under 5 if that zero is sharp. The strongest peak of energy loss can lie far higher. Over 8 eV ε₁ often grazes zero, so the plasmon can be many eV wide, and another zero could have counted. Its energy hasn't been tested against measurement."], "values": {"unscreened_plasma_energy_of_free_electrons_eV": 4.59, "least_unscreened_plasma_energy_over_polarisations_eV": 4.16, "polarisation_of_plasmon_and_onset": "along a", "lowest_plasmon_eV": 11.69, "interband_onset_eV": null, "reflectance_percent": {"450 nm": 67, "550 nm": 64, "633 nm": 62, "650 nm": 61}, "permittivity_at_633_nm": {"ε1": -4.6, "ε2": 29}, "interband_ε2": {"0.5 eV": 83, "0.75 eV": 49, "1 eV": 27, "1.25 eV": 19, "1.5 eV": 23, "2 eV": 28, "3 eV": 14, "5 eV": 2.7}, "plasmonic_quality_−ε1/ε2_at_633_nm": 0.16, "colour_CIELAB": {"L*": 84, "a*": -1, "b*": -3, "C*": 3}, "sunlight_absorbed_by_an_opaque_piece_percent": 34, "daylight_through_a_10_nm_film_percent": 15, "width_of_hyperbolic_range_eV": 0.0, "absorption_of_a_small_sphere_in_water_um2_per_um3": {"400 to 700 nm": 11, "700 to 1350 nm": 5.4}, "mean_interband_ε2_from_800_to_2500_nm": 35}, "structure": {"cell": {"a": 4.709, "b": 7.021, "c": 14.079}, "sites": [["Mg", "4g", 0, 0.2302, 0], ["Mg", "4i", 0, 0, 0.1722], ["Mg", "8l", 0, 0.2373, 0.3655], ["Ru", "2b", 0, 0.5, 0.5], ["In", "4j", 0.5, 0, 0.3167]], "relaxed_in": "r²SCAN", "starting_structure": "a calculated one from the Alexandria database"}, "ground_state": {"method": "r²SCAN", "program": "dft", "energy_above_hull_meV_per_atom": 38, "magnetic_order": "none"}, "notes_on_the_results": {"notes": ["The free electrons' plasma energy is 4.59 eV (4.9 along a, 4.7 along b and 4.2 along c). The plasmon is given for light polarised along a, where the crystal conducts best. That polarisation's ε₁ first rises through zero at 1.35 eV, but with an ε₂ of 26 that is too damped to count as a plasmon. The lowest zero that is sharp, or has little loss, is the plasmon at 11.69 eV.", "Up to 8 eV, the mean ε₂ of the transitions between bands has a local peak of 29 at 1.9 eV. For light polarised along a, the ε₂ of the transitions between bands is already over 1 at 0.3 eV, the lowest energy that is looked at, so no onset is given. A clear window, in which it stays under 1 just above the plasmon, is looked for only where the plasmon lies under 5 eV.", "At 633 nm, by axis, ε is −5.2 + 24i along a, −8.8 + 36i along b and 0.25 + 25i along c. Depending on the polarisation, it reflects 61% along a, 67% along b and 57% along c, a contrast of 10 points.", "The absorption of a small sphere of it in water has no strong, clear peak between 0.5 and 5 eV, but rises to 158 μm² per μm³ by 5 eV. The sphere's plasmon needs ε₁ near −3.5 and a small ε₂.", "From 1.36 eV to 1.98 eV, ε₁ is negative for one polarisation and positive for another. But to count as hyperbolic it has to be larger in size than ε₂ in both, and no such range is 0.05 eV wide. Within that stretch it comes nearest at 1.72 eV, where ε is −5.0 + 28i along a, 6.3 + 31i along b and 1.5 + 23i along c.", "The remaining notes are on the crystal's structure and ground state.", "The crystal's relaxation began in space group C2/m with 11 atoms in the primitive cell, and ended within 0.03 Å of the higher symmetry of space group Immm."]}, "run_times": {"this_property": ["r²SCAN single point with independent-particle optics (11 atoms, 243 k-points, 135 bands, k·p interpolation between the k-points): 44 s on 16 vCPUs (AMD EPYC)."]}}